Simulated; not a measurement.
{"formula": "AgInGe2O6", "space_group": "C2/c", "property": "refractive index and optical absorption", "method": {"name": "r²SCAN by independent particles, moved to HSE06's gap, without excitons, local fields, phonons or spin–orbit coupling", "program": "dft", "known_error": "In our tests on 54 crystals with direct gaps over 1.2 eV, it missed the refractive index measured below the gap by 3% on average, while Abbe numbers were about a quarter too high, and absorption near the edge was often only half the measured."}, "notes": ["The onsets share the error of HSE06's gap. In our tests on 80 compounds of Cu or Ag, HSE06 missed the measured gap by 0.35 eV on average, and was usually too narrow.", "The remaining notes are on the crystal's structure and ground state.", "r²SCAN puts Cu's and Ag's filled d levels too high, so such a compound's gap is typically 0.8 to 1.5 eV too narrow, and can close."], "caution": "Some of these results are doubtful; see the notes after them.", "structure": {"cell": {"a": 10.137, "b": 10.049, "c": 5.18, "beta": 98.53}, "sites": [["Ag", "4e", 0, 0.0763, 0.25], ["In", "4e", 0, 0.7227, 0.25], ["Ge", "8f", 0.1988, 0.4085, 0.279], ["O", "8f", 0.109, 0.2827, 0.115], ["O", "8f", 0.1317, 0.119, 0.6652], ["O", "8f", 0.1484, 0.4395, 0.5965]], "relaxed_in": "r²SCAN", "starting_structure": "a calculated one from the Alexandria database"}, "values": {"refractive_index_at_long_wavelengths": 1.91, "electronic_permittivity": 3.67, "refractive_index_at_589_nm": 1.98, "refractive_index_at_589_nm_by_polarisation": {"at 38° from a": 1.94, "along b": 1.99, "at 47° from c": 2.01}, "birefringence_at_long_wavelengths": 0.063, "birefringence_at_589_nm": 0.068, "abbe_number": null, "onset_of_direct_absorption_at_1_per_μm_eV": 2.68, "onset_above_band_gap_eV": 0.9, "onset_of_direct_absorption_at_10_per_μm_eV": 4.57, "direct_absorption_at_589_nm_per_μm": 0.19, "efficiency_of_an_ideal_solar_cell_0.5_μm_thick_by_direct_absorption_percent": 9.5}, "ground_state": {"method": "r²SCAN", "program": "dft", "energy_above_hull_meV_per_atom": 90, "magnetic_order": "none"}, "notes_on_the_results": {"notes": ["Every transition is moved up by 1.19 eV, which makes the least direct gap 1.93 eV, as in HSE06. The band gap in HSE06 is 1.79 eV, and without phonons nothing is absorbed between the two.", "The transition across r²SCAN's least direct gap, at Γ, is weak: its Kane energy 2|p|²/m is 0.01 eV, as a mean over polarisations. The first transition at that point whose mean Kane energy is 1 eV or more lies 2.37 eV higher.", "Direct absorption that is under 1 per μm, but can still matter in a thick piece, begins at the least direct gap of 1.93 eV.", "Some polarisation reaches 1 per μm at 2.46 eV, and at 2.74 eV all of them do, a spread of 0.28 eV. The first polarisation lies along b and the last at 28° from a, 90° apart.", "Light of 589 nm lies above the direct gap, so the index there is the real part of a complex one, which we haven't tested and which can change fast with the wavelength. The mean index rises by 0.0455 from 656 to 486 nm, for an Abbe number of 21.6, which doesn't count, since the crystal absorbs at or near those wavelengths.", "Sunlight (AM1.5G) offers 20.0 mA/cm² above the band gap of 1.79 eV, of which a film 500 nm thick on a mirror, with no reflection at its front, absorbs 7.1 by direct transitions. With only the radiative loss of a perfect absorber with that gap, a film's efficiency would be 9.5%. That is as uncertain as the absorption near the edge.", "The shift exceeds the gap that it corrects, so the strength of the absorption near the edge is uncertain.", "Spin–orbit coupling, which is left out, narrows the band gap by 0.05 eV, and may move the onsets by as much."]}, "run_times": {"this_property": ["HSE06 single point with band energies (20 atoms, 75 k-points, bands at 5 k-points): 39 s on 16 vCPUs (AMD EPYC).", "r²SCAN single point with independent-particle optics (20 atoms, 147 k-points, 154 bands, k·p interpolation between the k-points): 31 s on 16 vCPUs (AMD EPYC).", "r²SCAN single point with independent-particle optics (20 atoms, 147 k-points, 1 k-point for the optics, 26 empty bands): 16 s on 16 vCPUs (AMD EPYC).", "Together these used 23 vCPU-minutes."]}}